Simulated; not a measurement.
{"formula": "La3AgZn", "space_group": "Cmcm", "property": "relaxed structure and formation energy", "method": {"name": "r²SCAN", "program": "dft", "known_error": "On alloys and other crystals with few anions or none in our tests, it missed measured formation enthalpies by 0.05 eV per atom and volumes by 1.5% on average. Its competing phases and elements may have used any of our builds. Put on one zero, their energies agreed within 0.13 meV per atom in nine of ten, but about one magnetic run in fifty ended in another state."}, "notes": ["A learned potential took the relaxation's first steps, and DFT finished it. No distortion of lower symmetry was looked for, except any that an order of spins or orbitals brings, so the crystal may be unstable against one.", "The hull is built from a list of measured and predicted phases of these elements, in the same method. Most of those were relaxed by a learned potential and then loosely by DFT, which in a few left the potential's cell as it was.", "In our tests the cohesive energies of 22 transition metals missed by 0.4 eV per atom on average, and a compound carries its elements' errors in proportion.", "The states at the Fermi level are averaged over about 0.1 eV.", "A label such as La1 counts that element's sites, in the structure's order.", "The formation energy is relative to double hcp La, fcc Ag and hcp Zn.", "Our list of phases has no other structure of this formula, so none was compared."], "caution": "Some of these results are doubtful; see the notes after them.", "structure": {"cell": {"a": 5.397, "b": 20.226, "c": 5.397}, "sites": [["La", "4c", 0, 0.0656, 0.25], ["La", "4c", 0, 0.2496, 0.25], ["La", "4c", 0, 0.4325, 0.25], ["Ag", "4c", 0, 0.6556, 0.25], ["Zn", "4c", 0, 0.8457, 0.25]], "relaxed_in": "r²SCAN", "before_relaxation": {"source": "a calculated one from the Alexandria database", "space_group": "Cmcm", "cell": {"a": 5.396, "b": 20.016, "c": 5.405}, "sites": [["La", "4c", 0, 0.0622, 0.25], ["La", "4c", 0, 0.2489, 0.25], ["La", "4c", 0, 0.434, 0.25], ["Ag", "4c", 0, 0.6555, 0.25], ["Zn", "4c", 0, 0.8474, 0.25]]}}, "values": {"formation_energy_eV_per_atom": -0.233, "energy_above_hull_meV_per_atom": 19, "cohesive_energy_eV_per_atom": 3.46, "band_gap_eV": 0.0, "states_at_fermi_level_per_eV_per_atom": 0.93, "unenhanced_sommerfeld_coefficient_mJ_per_K2_per_mol_of_atoms": 2.18, "density_g_per_cm3": 6.65, "volume_Å3_per_atom": 29.46, "magnetic_order": "ferrimagnetic", "kind_of_order_is_decided_in_this_method": false, "net_moment_μB_per_formula_unit": 0.35, "dimensions_of_bonding": 3, "is_polar": false, "nearest_neighbours_Å": {"La–Zn": 3.22, "La–Ag": 3.23}, "neighbours": {"La1": "2 Zn at 3.24 Å, 2 Ag at 3.25 Å and 9 La at 3.72 to 3.82 Å", "La2": "4 Ag (2 at 3.30 and 2 at 3.31 Å), 4 Zn (2 at 3.32 and 2 at 3.33 Å) and 6 La (1 at 3.70, 1 at 3.72 and 4 at 3.82 Å)", "La3": "2 Zn at 3.22 Å, 2 Ag at 3.23 Å and 9 La at 3.70 to 3.84 Å", "Ag": "8 La at 3.23 to 3.31 Å [cube]", "Zn": "8 La at 3.22 to 3.33 Å"}, "shortest_distances_of_other_pairs_Å": {"Ag–Zn": 3.82}, "lowest_mixture_of_other_formulas": [{"formula": "La2Zn", "space_group": "I4/mmm", "share_of_atoms": 0.6, "formation_energy_eV_per_atom": -0.242, "structure_is_by_analogy": true}, {"formula": "LaAg", "space_group": "Pnma", "share_of_atoms": 0.4, "formation_energy_eV_per_atom": -0.268, "structure_is_by_analogy": true}], "energy_above_that_mixture_meV_per_atom": 19}, "notes_on_the_results": {"notes": ["The relaxed crystal is itself among the listed phases, one from Alexandria.", "The magnetic order is undecided, since the lowest states are too close to rank with confidence. DFT often gives a metal weak moments that the real one lacks, so this one's may not be real."]}, "run_times": {"relaxation_and_ground_state": ["The learned potential PET-MAD, first guess at the structure, which DFT may not use (10 atoms): 13 s on 4 vCPUs (Intel Xeon).", "r²SCAN single point, 25 runs: from 15 s (10 atoms, 160 k-points, light settings) to 12 min (20 atoms, 160 k-points, spin-polarised) on 4 vCPUs, summing to 88 min.", "r²SCAN single point (20 atoms, 80 k-points, spin-polarised, light settings): 5 s on one H100 GPU.", "r²SCAN relaxation (10 atoms, 189 k-points, spin-polarised, 4 steps): 1.7 min on 4 vCPUs (Intel Xeon 6975P-C).", "r²SCAN single point with band energies (20 atoms, 160 k-points, bands at 96 k-points, spin-polarised): 2.6 min on 16 vCPUs (AMD EPYC).", "Together these used 6.7 vCPU-hours and 5 s of an H100."]}}